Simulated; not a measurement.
{"material": "NbIr on Ge(110)", "family": "metallic compounds on silicon and germanium", "design": {"semiconductor": "Ge", "face": "(110)", "contact": "NbIr"}, "name": "NbIr on Ge(110)", "semiconductor": "Ge", "semiconductor_face": "(110)", "contact": "NbIr", "contact_structure": "relaxed from COD 2310164", "contact_space_group": "P4/mmm", "spin": "none, so any magnetic order is left out", "terminating_element": null, "segregated_element": null, "method": "Periodic cells of alternating semiconductor and contact, each with two interfaces and its own orientation of the contact, which takes the strain. The learned potential PET-MAD chose each cell's endings and arrangement. Our DFT code then relaxed all but the semiconductor's middle in r²SCAN (PAW, 480 eV). A barrier joins r²SCAN's Fermi level to the bulk's HSE06 band edges through the electrostatic potential in that middle, with spin–orbit coupling in the valence edge. It and the interface energy are means of the cell's two interfaces. The interface energy is against the bulk semiconductor and the strained contact, whose strain energy is the learned potential's, at the chemical potentials given, which are in the middle of any range that is left free, and against the pure element for any added atoms. That with no reservoir has each cell at the potentials that favour it least, of those that the two crystals allow. A relaxation has settled once its forces are under 0.12 eV/Å and the next step promises under 0.03 eV, or once they are under 0.35 eV/Å and two steps have gained under 0.03 eV.", "check_against_measurements": {"summary": "This method failed its comparison with measurements on such contacts. Against published barriers of 12 compound contacts on Si and Ge, half of them sputtered nitrides and most with one reading, it was 0.30 eV off (root mean square). The difference between two contacts was 0.36 eV off, which is worse than the 0.26 eV of predicting none, and had the right sign in only 7 of 18 pairs that differ by 0.2 eV or more. Three of the nitrides, including the worst miss, had an amorphous layer at the interface, which the calculation lacks, but it fails without them too. SiGe and interface energies are unchecked. So these values are this method's, and aren't known to be a real contact's.", "properties": {}}, "known_limit": "In the comparison with measurements, six of the seven contacts on Ge whose electron barriers were calculated under 0.35 eV measure 0.49 to 0.60 eV. So a low calculated electron barrier on Ge, or a high one for holes, is probably not a real contact's.", "notes": ["every interface is clean and at 0 K; the search lets the outer 3 to 4 Å of each crystal mix, which for a reactive metal can take up most or all of the contact, as that may be only 11 Å thick", "the search is short and can miss the lowest arrangement, and the barriers have no image lowering or band bending", "the k-mesh is shifted to leave out the zone's centre, so states at a band's very edge aren't sampled; a negative barrier means that the Fermi level lies in the band, and its size is rough", "VASP supplied the band edges' small steps from the k-mesh to the true extrema, and the spin–orbit shift"], "electron_barrier_eV": 0.57, "hole_barrier_eV": 0.09, "hse06_band_gap_eV": 0.65, "interface_energy_J_per_m2": 0.89, "interface_energy_with_no_reservoir_J_per_m2": 1.26, "values_are": "means over the cells", "cells_without_a_result": 0, "barrier_standard_error_eV": 0.07, "barrier_standard_error_is": "from the 0.14 eV by which such a contact's cells usually scatter", "chemical_potentials_against_the_elements_eV": {"Ge": 0.0, "Nb": -0.59, "Ir": -0.59}, "cells": [{"contact_face": "(001)", "contact_strains_percent": [5.2, -0.8], "area_angstrom2": 68.3, "formula": "Ge78Ir32Nb24", "electron_barrier_eV": 0.56, "hole_barrier_eV": 0.1, "interface_energy_J_per_m2": 0.72, "k_mesh": [6, 2, 1], "largest_force_eV_per_angstrom": 0.081, "relaxation_settled": true, "thickest_mixed_layer_angstrom": 0.0, "contact_atoms": 56, "contact_atoms_over_3.6_angstrom_from_the_semiconductors": 28, "structure_from_the_learned_potential": {"lattice_angstrom": [[0.0, 5.676, 0.0], [-12.04, 0.0, 0.0], [6.011, -0.005, 39.175]], "species": ["Nb", "Nb", "Nb", "Nb", "Nb", "Nb", "Nb", "Nb", "Ir", "Ir", "Ir", "Ir", "Ir", "Ir", "Ir", "Ir", "Ge", "Ge", "Ge", "Ge", "Ge", "Ge", "Ge", "Ge", "Ge", "Ge", "Ge", "Ge", "Ge", "Ge", "Ge", "Ge", "Ge", "Ge", "Ge", "Ge", "Ge", "Ge", "Ge", "Ge", "Ge", "Ge", "Ge", "Ge", "Ge", "Ge", "Ge", "Ge", "Ge", "Ge", "Ge", "Ge", "Ge", "Ge", "Ge", "Ge", "Ge", "Ge", "Ge", "Ge", "Ge", "Ge", "Ge", "Ge", "Ge", "Ge", "Ge", "Ge", "Ge", "Ge", "Ge", "Ge", "Ge", "Ge", "Ge", "Ge", "Ge", "Ge", "Ge", "Ge", "Ge", "Ge", "Ge", "Ge", "Ge", "Ge", "Ge", "Ge", "Ge", "Ge", "Ge", "Ge", "Ge", "Ge", "Ir", "Ir", "Ir", "Ir", "Ir", "Ir", "Ir", "Ir", "Nb", "Nb", "Nb", "Nb", "Nb", "Nb", "Nb", "Nb", "Ir", "Ir", "Ir", "Ir", "Ir", "Ir", "Ir", "Ir", "Nb", "Nb", "Nb", "Nb", "Nb", "Nb", "Nb", "Nb", "Ir", "Ir", "Ir", "Ir", "Ir", "Ir", "Ir", "Ir"], "cartesian_positions_angstrom": [[-4.006, 4.971, -15.84], [-10.026, 2.128, -15.839], [-7.001, 4.965, -15.79], [-7.034, 2.138, -15.79], [-1.013, 4.964, -15.79], [-0.98, 2.137, -15.79], [-4.007, 2.141, -15.723], [-10.027, 4.959, -15.722], [-5.525, 0.701, -13.912], [-2.484, 0.702, -13.91], [-11.548, 0.728, -13.906], [-8.501, 0.728, -13.908], [-8.514, 3.521, -13.864], [-2.492, 3.583, -13.864], [-11.538, 3.52, -13.864], [-5.518, 3.584, -13.862], [-4.005, 4.98, -12.428], [-10.025, 2.12, -12.429], [-1.207, 2.148, -12.356], [-6.801, 2.145, -12.357], [-0.785, 4.949, -12.355], [-7.226, 4.949, -12.355], [-4.01, 0.184, -10.108], [-10.03, 1.24, -10.11], [-1.91, 1.532, -10.002], [-6.111, 1.528, -9.998], [-0.091, 5.571, -9.998], [-7.931, 5.568, -10.0], [-10.032, 2.737, -8.096], [-4.012, 4.358, -8.096], [-2.027, 2.9, -7.993], [-5.998, 2.901, -7.992], [-8.048, 4.196, -7.994], [-12.017, 4.196, -7.994], [-2.007, 1.419, -6.02], [-10.033, 1.419, -6.02], [-6.02, 1.419, -6.02], [0.0, 0.0, -6.02], [-8.027, 0.0, -6.02], [-4.013, 0.0, -6.02], [0.0, 4.257, -4.013], [-8.027, 4.257, -4.013], [-4.013, 4.257, -4.013], [-10.033, 2.838, -4.013], [-6.02, 2.838, -4.013], [-2.007, 2.838, -4.013], [-10.033, 1.419, -2.007], [-6.02, 1.419, -2.007], [-2.007, 1.419, -2.007], [-8.027, 0.0, -2.007], [-4.013, 0.0, -2.007], [0.0, 0.0, -2.007], [-8.027, 4.257, 0.0], [-4.013, 4.257, 0.0], [0.0, 4.257, 0.0], [-6.02, 2.838, 0.0], [-2.007, 2.838, 0.0], [-10.033, 2.838, 0.0], [-6.02, 1.419, 2.007], [-2.007, 1.419, 2.007], [-10.033, 1.419, 2.007], [-4.013, 0.0, 2.007], [0.0, 0.0, 2.007], [-8.027, 0.0, 2.007], [-4.013, 4.257, 4.013], [0.0, 4.257, 4.013], [-8.027, 4.257, 4.013], [-2.007, 2.838, 4.013], [-10.033, 2.838, 4.013], [-6.02, 2.838, 4.013], [-2.007, 1.419, 6.02], [-10.033, 1.419, 6.02], [-6.02, 1.419, 6.02], [0.0, 0.0, 6.02], [-8.027, 0.0, 6.02], [-4.013, 0.0, 6.02], [-12.021, 4.194, 7.993], [-8.051, 4.194, 7.993], [-2.031, 2.899, 7.992], [-6.001, 2.9, 7.993], [-4.014, 4.357, 8.096], [-10.036, 2.736, 8.097], [-7.934, 5.566, 9.997], [-0.095, 5.57, 9.996], [-6.113, 1.521, 9.995], [-1.914, 1.525, 9.997], [-4.013, 0.179, 10.11], [-10.033, 1.233, 10.108], [-7.244, 4.944, 12.352], [-0.785, 4.942, 12.35], [-6.806, 2.143, 12.351], [-1.225, 2.144, 12.353], [-10.033, 2.113, 12.425], [-4.012, 4.978, 12.427], [-5.528, 3.582, 13.857], [-11.545, 3.515, 13.861], [-8.526, 3.515, 13.864], [-2.504, 3.58, 13.862], [-8.513, 0.723, 13.907], [-11.558, 0.723, 13.904], [-5.535, 0.699, 13.91], [-2.495, 0.698, 13.912], [-10.035, 4.955, 15.722], [-4.016, 2.138, 15.722], [-7.009, 4.961, 15.789], [-7.044, 2.133, 15.789], [-1.022, 4.96, 15.789], [-0.988, 2.133, 15.79], [-10.036, 2.123, 15.84], [-4.016, 4.967, 15.84], [-8.533, 0.699, 17.684], [-5.519, 0.719, 17.685], [-2.514, 0.719, 17.684], [-11.54, 0.699, 17.685], [-8.534, 3.553, 17.688], [-5.52, 3.541, 17.688], [-2.514, 3.541, 17.688], [-11.539, 3.553, 17.689], [-7.026, 4.968, 19.588], [-4.016, 4.968, 19.591], [-1.006, 4.968, 19.588], [-10.036, 4.968, 19.584], [-7.025, 2.127, 19.588], [-4.016, 2.127, 19.583], [-1.007, 2.127, 19.588], [-10.036, 2.127, 19.591], [-8.534, 0.719, 21.491], [-5.519, 0.699, 21.492], [-2.514, 0.699, 21.492], [-11.539, 0.719, 21.491], [-8.534, 3.54, 21.487], [-5.519, 3.553, 21.487], [-2.515, 3.554, 21.487], [-11.539, 3.541, 21.487]]}, "structure_relaxed_in_r2scan": {"lattice_angstrom": [[0.0, 5.676, 0.0], [-12.04, 0.0, 0.0], [6.011, -0.003, 39.111]], "species": ["Nb", "Nb", "Nb", "Nb", "Nb", "Nb", "Nb", "Nb", "Ir", "Ir", "Ir", "Ir", "Ir", "Ir", "Ir", "Ir", "Ge", "Ge", "Ge", "Ge", "Ge", "Ge", "Ge", "Ge", "Ge", "Ge", "Ge", "Ge", "Ge", "Ge", "Ge", "Ge", "Ge", "Ge", "Ge", "Ge", "Ge", "Ge", "Ge", "Ge", "Ge", "Ge", "Ge", "Ge", "Ge", "Ge", "Ge", "Ge", "Ge", "Ge", "Ge", "Ge", "Ge", "Ge", "Ge", "Ge", "Ge", "Ge", "Ge", "Ge", "Ge", "Ge", "Ge", "Ge", "Ge", "Ge", "Ge", "Ge", "Ge", "Ge", "Ge", "Ge", "Ge", "Ge", "Ge", "Ge", "Ge", "Ge", "Ge", "Ge", "Ge", "Ge", "Ge", "Ge", "Ge", "Ge", "Ge", "Ge", "Ge", "Ge", "Ge", "Ge", "Ge", "Ge", "Ir", "Ir", "Ir", "Ir", "Ir", "Ir", "Ir", "Ir", "Nb", "Nb", "Nb", "Nb", "Nb", "Nb", "Nb", "Nb", "Ir", "Ir", "Ir", "Ir", "Ir", "Ir", "Ir", "Ir", "Nb", "Nb", "Nb", "Nb", "Nb", "Nb", "Nb", "Nb", "Ir", "Ir", "Ir", "Ir", "Ir", "Ir", "Ir", "Ir"], "cartesian_positions_angstrom": [[-4.006, 4.97, -15.824], [-10.026, 2.128, -15.824], [-6.986, 4.963, -15.791], [-7.047, 2.138, -15.791], [-1.027, 4.963, -15.791], [-0.966, 2.138, -15.791], [-4.007, 2.149, -15.651], [-10.027, 4.95, -15.651], [-5.553, 0.693, -13.889], [-2.46, 0.692, -13.888], [-11.576, 0.733, -13.885], [-8.478, 0.732, -13.886], [-8.486, 3.5, -13.844], [-2.464, 3.6, -13.842], [-11.568, 3.5, -13.844], [-5.55, 3.601, -13.84], [-4.007, 4.983, -12.44], [-10.027, 2.118, -12.44], [-1.253, 2.149, -12.32], [-6.761, 2.148, -12.321], [-0.742, 4.948, -12.32], [-7.273, 4.947, -12.32], [-4.009, 0.172, -10.113], [-10.029, 1.249, -10.114], [-1.912, 1.515, -9.975], [-6.106, 1.513, -9.975], [-0.086, 5.583, -9.974], [-7.932, 5.582, -9.975], [-10.03, 2.734, -8.092], [-4.01, 4.362, -8.092], [-2.026, 2.903, -7.99], [-5.994, 2.903, -7.991], [-8.046, 4.192, -7.99], [-12.014, 4.192, -7.991], [-2.007, 1.419, -6.02], [-10.033, 1.419, -6.02], [-6.02, 1.419, -6.02], [0.0, 0.0, -6.02], [-8.027, 0.0, -6.02], [-4.013, 0.0, -6.02], [0.0, 4.257, -4.013], [-8.027, 4.257, -4.013], [-4.013, 4.257, -4.013], [-10.033, 2.838, -4.013], [-6.02, 2.838, -4.013], [-2.007, 2.838, -4.013], [-10.033, 1.419, -2.007], [-6.02, 1.419, -2.007], [-2.007, 1.419, -2.007], [-8.027, 0.0, -2.007], [-4.013, 0.0, -2.007], [0.0, 0.0, -2.007], [-8.027, 4.257, 0.0], [-4.013, 4.257, 0.0], [0.0, 4.257, 0.0], [-6.02, 2.838, 0.0], [-2.007, 2.838, 0.0], [-10.033, 2.838, 0.0], [-6.02, 1.419, 2.007], [-2.007, 1.419, 2.007], [-10.033, 1.419, 2.007], [-4.013, 0.0, 2.007], [0.0, 0.0, 2.007], [-8.027, 0.0, 2.007], [-4.013, 4.257, 4.013], [0.0, 4.257, 4.013], [-8.027, 4.257, 4.013], [-2.007, 2.838, 4.013], [-10.033, 2.838, 4.013], [-6.02, 2.838, 4.013], [-2.007, 1.419, 6.02], [-10.033, 1.419, 6.02], [-6.02, 1.419, 6.02], [0.0, 0.0, 6.02], [-8.027, 0.0, 6.02], [-4.013, 0.0, 6.02], [-12.018, 4.192, 7.993], [-8.05, 4.192, 7.993], [-2.03, 2.901, 7.993], [-5.998, 2.901, 7.993], [-4.014, 4.36, 8.094], [-10.034, 2.733, 8.094], [-7.937, 5.58, 9.98], [-0.09, 5.581, 9.98], [-6.111, 1.512, 9.98], [-1.917, 1.513, 9.98], [-4.014, 0.169, 10.119], [-10.034, 1.249, 10.119], [-7.285, 4.944, 12.329], [-0.743, 4.944, 12.328], [-6.765, 2.144, 12.329], [-1.264, 2.145, 12.329], [-10.034, 2.115, 12.448], [-4.013, 4.981, 12.449], [-5.559, 3.599, 13.85], [-11.574, 3.497, 13.855], [-8.493, 3.497, 13.856], [-2.47, 3.599, 13.852], [-8.485, 0.73, 13.896], [-11.583, 0.73, 13.895], [-5.559, 0.691, 13.901], [-2.467, 0.69, 13.9], [-10.033, 4.947, 15.662], [-4.013, 2.146, 15.662], [-6.994, 4.961, 15.804], [-7.056, 2.136, 15.804], [-1.035, 4.96, 15.804], [-0.973, 2.136, 15.804], [-10.035, 2.124, 15.838], [-4.015, 4.968, 15.837], [-8.533, 0.704, 17.674], [-5.516, 0.715, 17.674], [-2.513, 0.715, 17.674], [-11.536, 0.704, 17.674], [-8.535, 3.549, 17.678], [-5.515, 3.546, 17.676], [-2.515, 3.546, 17.677], [-11.534, 3.549, 17.678], [-7.024, 4.97, 19.563], [-4.015, 4.971, 19.56], [-1.006, 4.97, 19.563], [-10.035, 4.971, 19.567], [-7.025, 2.125, 19.563], [-4.015, 2.125, 19.566], [-1.005, 2.125, 19.563], [-10.035, 2.125, 19.56], [-8.534, 0.716, 21.452], [-5.518, 0.704, 21.453], [-2.514, 0.704, 21.453], [-11.538, 0.716, 21.453], [-8.535, 3.546, 21.449], [-5.516, 3.549, 21.449], [-2.516, 3.55, 21.449], [-11.536, 3.546, 21.45]]}}, {"contact_face": "(100)", "contact_strains_percent": [3.7, -0.8], "area_angstrom2": 45.6, "formula": "Ge45Ir20Nb16", "electron_barrier_eV": 0.61, "hole_barrier_eV": 0.04, "interface_energy_J_per_m2": 0.82, "k_mesh": [4, 4, 1], "largest_force_eV_per_angstrom": 0.087, "relaxation_settled": true, "thickest_mixed_layer_angstrom": 0.0, "contact_atoms": 36, "contact_atoms_over_3.6_angstrom_from_the_semiconductors": 20, "structure_from_the_learned_potential": {"lattice_angstrom": [[4.013, 5.676, 0.0], [-4.013, 5.676, 0.0], [-1.999, 0.73, 35.021]], "species": ["Ir", "Ir", "Ir", "Ir", "Nb", "Nb", "Nb", "Nb", "Ir", "Ir", "Ir", "Ir", "Ge", "Ge", "Ge", "Ge", "Ge", "Ge", "Ge", "Ge", "Ge", "Ge", "Ge", "Ge", "Ge", "Ge", "Ge", "Ge", "Ge", "Ge", "Ge", "Ge", "Ge", "Ge", "Ge", "Ge", "Ge", "Ge", "Ge", "Ge", "Ge", "Ge", "Ge", "Ge", "Ge", "Ge", "Ge", "Ge", "Ge", "Ge", "Ge", "Ge", "Ge", "Ge", "Ge", "Ge", "Ge", "Ir", "Ir", "Ir", "Ir", "Nb", "Nb", "Nb", "Nb", "Ir", "Ir", "Ir", "Ir", "Nb", "Nb", "Nb", "Nb", "Ir", "Ir", "Ir", "Ir", "Nb", "Nb", "Nb", "Nb"], "cartesian_positions_angstrom": [[-2.024, 3.226, -14.717], [2.03, 3.227, -14.716], [-1.968, 6.068, -14.697], [1.975, 6.068, -14.697], [0.002, 10.331, -13.408], [0.003, 1.837, -13.415], [0.002, 4.68, -13.357], [0.003, 7.49, -13.167], [2.029, 3.281, -11.914], [-2.017, 3.282, -11.916], [-2.057, 6.047, -11.853], [2.057, 6.047, -11.853], [0.004, 1.88, -10.769], [0.001, 10.233, -10.667], [0.005, 4.838, -10.661], [1.266, 7.495, -10.036], [-1.257, 7.488, -10.034], [0.001, 4.269, -8.143], [0.0, 9.993, -8.066], [2.024, 2.878, -7.953], [-2.022, 2.879, -7.951], [-2.007, 7.095, -6.02], [2.007, 7.095, -6.02], [-4.013, 5.676, -6.02], [0.0, 5.676, -6.02], [0.0, 9.932, -4.013], [0.0, 4.257, -4.013], [-2.007, 8.514, -4.013], [-2.007, 2.838, -4.013], [-2.007, 7.095, -2.007], [2.007, 7.095, -2.007], [-4.013, 5.676, -2.007], [0.0, 5.676, -2.007], [0.0, 9.932, 0.0], [0.0, 4.257, 0.0], [-2.007, 8.514, 0.0], [-2.007, 2.838, 0.0], [-2.007, 7.095, 2.007], [2.007, 7.095, 2.007], [-4.013, 5.676, 2.007], [0.0, 5.676, 2.007], [0.0, 9.932, 4.013], [0.0, 4.257, 4.013], [-2.007, 8.514, 4.013], [-2.007, 2.838, 4.013], [-2.007, 7.095, 6.02], [2.007, 7.095, 6.02], [-4.013, 5.676, 6.02], [0.0, 5.676, 6.02], [-0.031, 4.217, 7.961], [0.033, 9.895, 7.963], [2.007, 8.428, 8.066], [-2.005, 8.538, 8.123], [-0.729, 5.299, 10.04], [-3.275, 5.298, 10.04], [2.016, 7.649, 10.513], [-1.998, 8.164, 10.629], [0.002, 6.823, 11.775], [0.007, 1.145, 11.777], [-0.049, 9.542, 11.863], [0.064, 3.866, 11.86], [2.014, 5.342, 13.008], [-1.997, 5.313, 13.041], [2.013, 8.241, 13.21], [-2.002, 8.093, 13.328], [0.041, 6.762, 14.583], [-0.026, 1.087, 14.583], [0.0, 9.632, 14.616], [0.013, 3.956, 14.615], [-1.995, 8.196, 16.102], [2.014, 5.365, 16.006], [2.017, 8.216, 16.078], [-1.998, 5.374, 15.98], [0.0, 6.783, 17.455], [0.005, 9.63, 17.454], [0.018, 1.107, 17.455], [0.014, 3.955, 17.454], [-1.996, 8.216, 18.898], [2.018, 5.394, 18.815], [2.018, 8.203, 18.85], [-1.996, 5.35, 18.82]]}, "structure_relaxed_in_r2scan": {"lattice_angstrom": [[4.013, 5.676, 0.0], [-4.013, 5.676, 0.0], [-1.998, 0.81, 34.886]], "species": ["Ir", "Ir", "Ir", "Ir", "Nb", "Nb", "Nb", "Nb", "Ir", "Ir", "Ir", "Ir", "Ge", "Ge", "Ge", "Ge", "Ge", "Ge", "Ge", "Ge", "Ge", "Ge", "Ge", "Ge", "Ge", "Ge", "Ge", "Ge", "Ge", "Ge", "Ge", "Ge", "Ge", "Ge", "Ge", "Ge", "Ge", "Ge", "Ge", "Ge", "Ge", "Ge", "Ge", "Ge", "Ge", "Ge", "Ge", "Ge", "Ge", "Ge", "Ge", "Ge", "Ge", "Ge", "Ge", "Ge", "Ge", "Ir", "Ir", "Ir", "Ir", "Nb", "Nb", "Nb", "Nb", "Ir", "Ir", "Ir", "Ir", "Nb", "Nb", "Nb", "Nb", "Ir", "Ir", "Ir", "Ir", "Nb", "Nb", "Nb", "Nb"], "cartesian_positions_angstrom": [[-2.001, 3.245, -14.663], [2.001, 3.245, -14.663], [-1.992, 6.06, -14.638], [1.993, 6.059, -14.638], [0.0, 10.246, -13.394], [-0.0, 1.86, -13.433], [0.001, 4.806, -13.345], [0.001, 7.539, -13.073], [1.947, 3.304, -11.848], [-1.943, 3.305, -11.848], [-2.131, 6.034, -11.781], [2.129, 6.034, -11.782], [0.001, 1.876, -10.7], [0.001, 10.175, -10.621], [-0.001, 4.963, -10.607], [1.284, 7.501, -10.003], [-1.282, 7.5, -10.003], [0.0, 4.283, -8.135], [-0.0, 9.986, -8.06], [2.017, 2.882, -7.93], [-2.017, 2.882, -7.929], [-2.007, 7.095, -6.02], [2.007, 7.095, -6.02], [-4.013, 5.676, -6.02], [0.0, 5.676, -6.02], [0.0, 9.932, -4.013], [0.0, 4.257, -4.013], [-2.007, 8.514, -4.013], [-2.007, 2.838, -4.013], [-2.007, 7.095, -2.007], [2.007, 7.095, -2.007], [-4.013, 5.676, -2.007], [0.0, 5.676, -2.007], [0.0, 9.932, 0.0], [0.0, 4.257, 0.0], [-2.007, 8.514, 0.0], [-2.007, 2.838, 0.0], [-2.007, 7.095, 2.007], [2.007, 7.095, 2.007], [-4.013, 5.676, 2.007], [0.0, 5.676, 2.007], [0.0, 9.932, 4.013], [0.0, 4.257, 4.013], [-2.007, 8.514, 4.013], [-2.007, 2.838, 4.013], [-2.007, 7.095, 6.02], [2.007, 7.095, 6.02], [-4.013, 5.676, 6.02], [0.0, 5.676, 6.02], [-0.018, 4.223, 7.958], [0.026, 9.899, 7.958], [2.01, 8.442, 8.042], [-2.003, 8.519, 8.12], [-0.739, 5.341, 10.008], [-3.262, 5.34, 10.008], [2.014, 7.648, 10.449], [-1.998, 8.082, 10.583], [0.038, 6.828, 11.739], [-0.022, 1.152, 11.74], [-0.028, 9.53, 11.796], [0.045, 3.855, 11.796], [2.015, 5.31, 12.959], [-1.998, 5.299, 13.07], [2.015, 8.339, 13.223], [-1.999, 7.978, 13.302], [0.091, 6.785, 14.526], [-0.074, 1.109, 14.526], [-0.057, 9.625, 14.552], [0.074, 3.949, 14.552], [-1.997, 8.112, 16.113], [2.015, 5.34, 15.994], [2.016, 8.258, 16.1], [-1.998, 5.362, 15.93], [0.03, 6.824, 17.39], [-0.012, 9.671, 17.384], [-0.011, 1.148, 17.39], [0.031, 3.995, 17.384], [-1.997, 8.269, 18.863], [2.016, 5.476, 18.698], [2.016, 8.337, 18.761], [-1.997, 5.463, 18.668]]}}, {"contact_face": "(100)", "contact_strains_percent": [3.7, -0.8], "area_angstrom2": 68.3, "formula": "Ge78Ir30Nb24", "electron_barrier_eV": 0.56, "hole_barrier_eV": 0.1, "interface_energy_J_per_m2": 0.93, "k_mesh": [4, 4, 1], "largest_force_eV_per_angstrom": 0.052, "relaxation_settled": true, "thickest_mixed_layer_angstrom": 0.0, "contact_atoms": 54, "contact_atoms_over_3.6_angstrom_from_the_semiconductors": 32, "structure_from_the_learned_potential": {"lattice_angstrom": [[4.013, 5.676, 0.0], [-8.027, 5.676, 0.0], [2.622, 0.903, 38.923]], "species": ["Ir", "Ir", "Ir", "Ir", "Ir", "Ir", "Nb", "Nb", "Nb", "Nb", "Nb", "Nb", "Ir", "Ir", "Ir", "Ir", "Ir", "Ir", "Ge", "Ge", "Ge", "Ge", "Ge", "Ge", "Ge", "Ge", "Ge", "Ge", "Ge", "Ge", "Ge", "Ge", "Ge", "Ge", "Ge", "Ge", "Ge", "Ge", "Ge", "Ge", "Ge", "Ge", "Ge", "Ge", "Ge", "Ge", "Ge", "Ge", "Ge", "Ge", "Ge", "Ge", "Ge", "Ge", "Ge", "Ge", "Ge", "Ge", "Ge", "Ge", "Ge", "Ge", "Ge", "Ge", "Ge", "Ge", "Ge", "Ge", "Ge", "Ge", "Ge", "Ge", "Ge", "Ge", "Ge", "Ge", "Ge", "Ge", "Ge", "Ge", "Ge", "Ge", "Ge", "Ge", "Ge", "Ge", "Ge", "Ge", "Ge", "Ge", "Ge", "Ge", "Ge", "Ge", "Ge", "Ge", "Ir", "Ir", "Ir", "Ir", "Ir", "Ir", "Nb", "Nb", "Nb", "Nb", "Nb", "Nb", "Ir", "Ir", "Ir", "Ir", "Ir", "Ir", "Nb", "Nb", "Nb", "Nb", "Nb", "Nb", "Ir", "Ir", "Ir", "Ir", "Ir", "Ir", "Nb", "Nb", "Nb", "Nb", "Nb", "Nb"], "cartesian_positions_angstrom": [[-3.017, 7.848, -16.626], [1.046, 4.914, -16.627], [-0.328, 8.695, -16.642], [-1.655, 4.061, -16.64], [3.722, 5.89, -16.576], [-5.72, 6.969, -16.572], [-2.212, 1.782, -15.353], [-3.817, 5.337, -15.372], [-1.007, 6.39, -15.212], [-5.015, 9.237, -14.929], [-2.392, 10.025, -14.993], [0.38, 2.776, -14.923], [-0.325, 0.365, -13.891], [-5.684, 6.748, -13.892], [-3.016, 7.528, -13.875], [1.012, 5.276, -13.875], [-0.255, 8.632, -13.792], [-1.762, 4.175, -13.786], [-2.1, 1.858, -12.641], [-3.917, 5.266, -12.647], [1.916, 2.86, -12.214], [-3.926, 9.913, -12.224], [-1.827, 8.417, -11.954], [-0.174, 4.37, -11.958], [-4.016, 5.74, -10.161], [2.009, 7.036, -10.159], [-6.046, 7.146, -10.086], [-3.989, 11.299, -10.091], [-1.989, 7.107, -9.904], [-0.018, 5.669, -9.899], [-2.019, 2.802, -8.104], [-3.999, 4.296, -8.107], [-6.009, 8.498, -8.031], [-4.022, 9.949, -8.033], [-2.001, 8.566, -7.971], [-0.002, 4.205, -7.97], [-2.007, 7.095, -6.02], [-6.02, 7.095, -6.02], [2.007, 7.095, -6.02], [-4.013, 5.676, -6.02], [-8.027, 5.676, -6.02], [0.0, 5.676, -6.02], [-4.013, 4.257, -4.013], [-4.013, 9.932, -4.013], [0.0, 4.257, -4.013], [-2.007, 8.514, -4.013], [-6.02, 8.514, -4.013], [-2.007, 2.838, -4.013], [-2.007, 7.095, -2.007], [-6.02, 7.095, -2.007], [2.007, 7.095, -2.007], [-4.013, 5.676, -2.007], [-8.027, 5.676, -2.007], [0.0, 5.676, -2.007], [-4.013, 4.257, 0.0], [-4.013, 9.932, 0.0], [0.0, 4.257, 0.0], [-2.007, 8.514, 0.0], [-6.02, 8.514, 0.0], [-2.007, 2.838, 0.0], [-2.007, 7.095, 2.007], [-6.02, 7.095, 2.007], [2.007, 7.095, 2.007], [-4.013, 5.676, 2.007], [-8.027, 5.676, 2.007], [0.0, 5.676, 2.007], [-4.013, 4.257, 4.013], [-4.013, 9.932, 4.013], [0.0, 4.257, 4.013], [-2.007, 8.514, 4.013], [-6.02, 8.514, 4.013], [-2.007, 2.838, 4.013], [-2.007, 7.095, 6.02], [-6.02, 7.095, 6.02], [2.007, 7.095, 6.02], [-4.013, 5.676, 6.02], [-8.027, 5.676, 6.02], [0.0, 5.676, 6.02], [-0.005, 4.201, 7.968], [-2.004, 8.567, 7.97], [-4.024, 9.949, 8.034], [-6.011, 8.495, 8.035], [-4.001, 4.294, 8.106], [-2.022, 2.798, 8.107], [-1.987, 7.098, 9.895], [-0.014, 5.66, 9.897], [-6.047, 7.149, 10.098], [-3.986, 11.297, 10.094], [2.011, 7.026, 10.16], [-4.018, 5.738, 10.16], [-0.183, 4.355, 11.95], [-1.828, 8.395, 11.951], [1.92, 2.861, 12.229], [-3.917, 9.904, 12.215], [-2.106, 1.823, 12.645], [-3.916, 5.225, 12.634], [-1.752, 4.134, 13.788], [-0.242, 8.586, 13.781], [-3.007, 7.486, 13.872], [1.005, 5.245, 13.871], [-5.683, 6.728, 13.886], [-0.333, 0.351, 13.889], [0.384, 2.748, 14.98], [-2.386, 9.986, 14.907], [-5.021, 9.21, 14.914], [-1.005, 6.368, 15.214], [-3.81, 5.302, 15.35], [-2.203, 1.751, 15.371], [-5.726, 6.873, 16.573], [3.721, 5.783, 16.574], [-0.347, 8.694, 16.636], [-1.672, 4.058, 16.642], [-3.049, 7.85, 16.62], [1.02, 4.904, 16.624], [0.244, 2.497, 17.958], [-3.647, 5.508, 18.142], [1.664, 7.26, 18.126], [-5.087, 9.16, 17.96], [-2.284, 10.191, 17.926], [-1.003, 6.401, 18.096], [0.996, 4.847, 19.452], [-3.078, 7.933, 19.475], [-1.696, 3.992, 19.461], [3.702, 5.729, 19.448], [-5.71, 6.831, 19.462], [-0.373, 8.813, 19.47], [0.252, 2.486, 20.772], [-3.64, 5.491, 20.954], [1.618, 7.262, 20.822], [-5.121, 9.151, 20.991], [-2.32, 10.177, 20.957], [-1.048, 6.4, 20.79]]}, "structure_relaxed_in_r2scan": {"lattice_angstrom": [[4.013, 5.676, 0.0], [-8.027, 5.676, 0.0], [2.644, 0.925, 38.827]], "species": ["Ir", "Ir", "Ir", "Ir", "Ir", "Ir", "Nb", "Nb", "Nb", "Nb", "Nb", "Nb", "Ir", "Ir", "Ir", "Ir", "Ir", "Ir", "Ge", "Ge", "Ge", "Ge", "Ge", "Ge", "Ge", "Ge", "Ge", "Ge", "Ge", "Ge", "Ge", "Ge", "Ge", "Ge", "Ge", "Ge", "Ge", "Ge", "Ge", "Ge", "Ge", "Ge", "Ge", "Ge", "Ge", "Ge", "Ge", "Ge", "Ge", "Ge", "Ge", "Ge", "Ge", "Ge", "Ge", "Ge", "Ge", "Ge", "Ge", "Ge", "Ge", "Ge", "Ge", "Ge", "Ge", "Ge", "Ge", "Ge", "Ge", "Ge", "Ge", "Ge", "Ge", "Ge", "Ge", "Ge", "Ge", "Ge", "Ge", "Ge", "Ge", "Ge", "Ge", "Ge", "Ge", "Ge", "Ge", "Ge", "Ge", "Ge", "Ge", "Ge", "Ge", "Ge", "Ge", "Ge", "Ir", "Ir", "Ir", "Ir", "Ir", "Ir", "Nb", "Nb", "Nb", "Nb", "Nb", "Nb", "Ir", "Ir", "Ir", "Ir", "Ir", "Ir", "Nb", "Nb", "Nb", "Nb", "Nb", "Nb", "Ir", "Ir", "Ir", "Ir", "Ir", "Ir", "Nb", "Nb", "Nb", "Nb", "Nb", "Nb"], "cartesian_positions_angstrom": [[-3.044, 7.867, -16.579], [1.057, 4.842, -16.567], [-0.361, 8.693, -16.611], [-1.668, 4.069, -16.608], [3.692, 5.86, -16.57], [-5.752, 6.998, -16.552], [-2.215, 1.81, -15.317], [-3.816, 5.314, -15.325], [-0.984, 6.391, -15.218], [-5.017, 9.194, -14.827], [-2.417, 9.987, -14.929], [0.377, 2.78, -14.78], [-0.321, 0.356, -13.887], [-5.696, 6.687, -13.873], [-2.964, 7.444, -13.838], [0.994, 5.318, -13.833], [-0.266, 8.649, -13.77], [-1.776, 4.186, -13.766], [-2.124, 1.867, -12.593], [-3.89, 5.27, -12.579], [1.929, 2.822, -12.172], [-3.921, 9.941, -12.173], [-1.838, 8.439, -11.929], [-0.178, 4.333, -11.942], [-4.011, 5.75, -10.125], [2.011, 7.035, -10.137], [-6.041, 7.14, -10.065], [-3.995, 11.307, -10.068], [-1.972, 7.114, -9.892], [-0.019, 5.655, -9.898], [-2.018, 2.804, -8.089], [-3.992, 4.292, -8.087], [-6.011, 8.505, -8.024], [-4.015, 9.942, -8.025], [-1.993, 8.568, -7.961], [-0.003, 4.205, -7.963], [-2.007, 7.095, -6.02], [-6.02, 7.095, -6.02], [2.007, 7.095, -6.02], [-4.013, 5.676, -6.02], [-8.027, 5.676, -6.02], [0.0, 5.676, -6.02], [-4.013, 4.257, -4.013], [-4.013, 9.932, -4.013], [0.0, 4.257, -4.013], [-2.007, 8.514, -4.013], [-6.02, 8.514, -4.013], [-2.007, 2.838, -4.013], [-2.007, 7.095, -2.007], [-6.02, 7.095, -2.007], [2.007, 7.095, -2.007], [-4.013, 5.676, -2.007], [-8.027, 5.676, -2.007], [0.0, 5.676, -2.007], [-4.013, 4.257, 0.0], [-4.013, 9.932, 0.0], [0.0, 4.257, 0.0], [-2.007, 8.514, 0.0], [-6.02, 8.514, 0.0], [-2.007, 2.838, 0.0], [-2.007, 7.095, 2.007], [-6.02, 7.095, 2.007], [2.007, 7.095, 2.007], [-4.013, 5.676, 2.007], [-8.027, 5.676, 2.007], [0.0, 5.676, 2.007], [-4.013, 4.257, 4.013], [-4.013, 9.932, 4.013], [0.0, 4.257, 4.013], [-2.007, 8.514, 4.013], [-6.02, 8.514, 4.013], [-2.007, 2.838, 4.013], [-2.007, 7.095, 6.02], [-6.02, 7.095, 6.02], [2.007, 7.095, 6.02], [-4.013, 5.676, 6.02], [-8.027, 5.676, 6.02], [0.0, 5.676, 6.02], [-0.015, 4.203, 7.964], [-2.006, 8.563, 7.967], [-4.024, 9.941, 8.026], [-6.02, 8.502, 8.028], [-4.004, 4.29, 8.092], [-2.029, 2.801, 8.091], [-1.992, 7.114, 9.905], [-0.039, 5.653, 9.899], [-6.042, 7.137, 10.074], [-3.996, 11.303, 10.071], [2.0, 7.019, 10.133], [-4.021, 5.732, 10.145], [-0.176, 4.328, 11.938], [-1.834, 8.432, 11.953], [1.91, 2.823, 12.184], [-3.94, 9.945, 12.181], [-2.13, 1.814, 12.591], [-3.904, 5.218, 12.604], [-1.747, 4.114, 13.781], [-0.236, 8.574, 13.778], [-3.003, 7.441, 13.845], [0.953, 5.316, 13.848], [-5.703, 6.729, 13.899], [-0.328, 0.398, 13.887], [0.403, 2.775, 14.937], [-2.388, 9.978, 14.788], [-5.022, 9.241, 14.838], [-1.028, 6.369, 15.231], [-3.811, 5.275, 15.33], [-2.21, 1.771, 15.338], [-5.706, 6.899, 16.583], [3.74, 5.756, 16.566], [-0.346, 8.691, 16.62], [-1.653, 4.066, 16.624], [-3.072, 7.921, 16.58], [1.03, 4.89, 16.59], [0.255, 2.486, 17.949], [-3.649, 5.518, 18.086], [1.691, 7.261, 18.1], [-5.131, 9.186, 17.917], [-2.268, 10.212, 17.853], [-1.027, 6.404, 18.081], [0.996, 4.866, 19.42], [-3.104, 7.974, 19.419], [-1.692, 4.003, 19.42], [3.734, 5.709, 19.422], [-5.706, 6.842, 19.42], [-0.367, 8.816, 19.42], [0.266, 2.491, 20.754], [-3.642, 5.52, 20.889], [1.656, 7.279, 20.758], [-5.128, 9.148, 20.989], [-2.267, 10.171, 20.925], [-1.062, 6.421, 20.739]]}}, {"contact_face": "(110)", "contact_strains_percent": [-0.8, -2.3], "area_angstrom2": 91.1, "formula": "Ge105Ir42Nb40", "electron_barrier_eV": 0.54, "hole_barrier_eV": 0.11, "interface_energy_J_per_m2": 1.1, "k_mesh": [4, 2, 1], "largest_force_eV_per_angstrom": 0.053, "relaxation_settled": true, "thickest_mixed_layer_angstrom": 0.0, "contact_atoms": 82, "contact_atoms_over_3.6_angstrom_from_the_semiconductors": 55, "structure_from_the_learned_potential": {"lattice_angstrom": [[8.027, 0.0, 0.0], [0.0, 11.351, 0.0], [-0.165, -3.664, 40.355]], "species": ["Ir", "Ir", "Nb", "Nb", "Ir", "Ir", "Nb", "Nb", "Nb", "Ir", "Nb", "Ir", "Ir", "Nb", "Nb", "Nb", "Ir", "Ir", "Ir", "Ir", "Ir", "Nb", "Ir", "Ge", "Ge", "Ge", "Ge", "Ge", "Ge", "Ge", "Ge", "Ge", "Ge", "Ge", "Ge", "Ge", "Ge", "Ge", "Ge", "Ge", "Ge", "Ge", "Ge", "Ge", "Ge", "Ge", "Ge", "Ge", "Ge", "Ge", "Ge", "Ge", "Ge", "Ge", "Ge", "Ge", "Ge", "Ge", "Ge", "Ge", "Ge", "Ge", "Ge", "Ge", "Ge", "Ge", "Ge", "Ge", "Ge", "Ge", "Ge", "Ge", "Ge", "Ge", "Ge", "Ge", "Ge", "Ge", "Ge", "Ge", "Ge", "Ge", "Ge", "Ge", "Ge", "Ge", "Ge", "Ge", "Ge", "Ge", "Ge", "Ge", "Ge", "Ge", "Ge", "Ge", "Ge", "Ge", "Ge", "Ge", "Ge", "Ge", "Ge", "Ge", "Ge", "Ge", "Ge", "Ge", "Ge", "Ge", "Ge", "Ge", "Ge", "Ge", "Ge", "Ge", "Ge", "Ge", "Ge", "Ge", "Ge", "Ge", "Ge", "Ge", "Ge", "Ge", "Ge", "Ge", "Ir", "Nb", "Ir", "Nb", "Ir", "Nb", "Nb", "Ir", "Nb", "Nb", "Ir", "Ir", "Nb", "Ir", "Ir", "Ir", "Nb", "Nb", "Nb", "Nb", "Nb", "Ir", "Ir", "Nb", "Nb", "Nb", "Nb", "Nb", "Nb", "Ir", "Ir", "Ir", "Ir", "Ir", "Ir", "Nb", "Nb", "Nb", "Nb", "Nb", "Nb", "Ir", "Ir", "Ir", "Ir", "Ir", "Ir", "Nb", "Nb", "Nb", "Nb", "Nb", "Nb", "Ir", "Ir", "Ir", "Ir", "Ir", "Ir"], "cartesian_positions_angstrom": [[0.022, 1.995, -16.134], [4.108, 1.782, -16.127], [6.153, 11.251, -16.147], [1.977, 0.084, -16.091], [0.032, 5.571, -15.85], [0.056, 9.46, -15.893], [5.903, 3.764, -15.888], [2.16, 3.621, -15.8], [2.158, 7.561, -15.732], [4.017, 9.607, -15.84], [5.917, 7.627, -15.733], [4.029, 5.62, -15.722], [6.094, 1.588, -14.211], [7.959, 3.536, -13.92], [8.026, 7.577, -13.968], [3.701, 0.564, -13.908], [6.024, 9.865, -13.877], [2.03, 5.558, -13.818], [2.03, 9.605, -13.845], [6.043, 5.646, -13.82], [4.059, 3.424, -13.828], [0.41, 0.414, -13.963], [4.065, 7.638, -13.672], [2.007, 2.291, -12.793], [4.029, 5.344, -12.346], [4.049, 9.83, -12.308], [7.992, 9.802, -12.231], [1.98, 7.663, -12.222], [6.002, 2.834, -12.151], [6.096, 7.772, -12.201], [8.048, 5.372, -12.174], [2.019, 1.401, -10.354], [0.005, 11.284, -10.198], [3.985, 11.227, -10.194], [5.979, 1.357, -10.137], [4.024, 5.712, -9.903], [2.046, 7.138, -9.825], [5.998, 7.143, -9.825], [8.036, 5.802, -9.796], [2.012, 2.709, -8.156], [6.017, 2.75, -8.076], [8.032, 10.014, -8.065], [4.012, 10.011, -8.048], [4.003, 4.164, -8.018], [0.016, 4.159, -8.005], [2.016, 8.626, -7.942], [6.017, 8.629, -7.941], [6.02, 7.095, -6.02], [6.02, 1.419, -6.02], [2.007, 7.095, -6.02], [2.007, 1.419, -6.02], [0.0, 0.0, -6.02], [0.0, 5.676, -6.02], [4.013, 0.0, -6.02], [4.013, 5.676, -6.02], [0.0, 9.932, -4.013], [0.0, 4.257, -4.013], [4.013, 9.932, -4.013], [4.013, 4.257, -4.013], [2.007, 2.838, -4.013], [2.007, 8.514, -4.013], [6.02, 2.838, -4.013], [6.02, 8.514, -4.013], [2.007, 1.419, -2.007], [2.007, 7.095, -2.007], [6.02, 1.419, -2.007], [6.02, 7.095, -2.007], [4.013, 5.676, -2.007], [4.013, 0.0, -2.007], [0.0, 5.676, -2.007], [0.0, 0.0, -2.007], [4.013, 4.257, 0.0], [4.013, 9.932, 0.0], [0.0, 4.257, 0.0], [0.0, 9.932, 0.0], [6.02, 8.514, 0.0], [6.02, 2.838, 0.0], [2.007, 8.514, 0.0], [2.007, 2.838, 0.0], [6.02, 7.095, 2.007], [6.02, 1.419, 2.007], [2.007, 7.095, 2.007], [2.007, 1.419, 2.007], [0.0, 0.0, 2.007], [0.0, 5.676, 2.007], [4.013, 0.0, 2.007], [4.013, 5.676, 2.007], [0.0, 9.932, 4.013], [0.0, 4.257, 4.013], [4.013, 9.932, 4.013], [4.013, 4.257, 4.013], [2.007, 2.838, 4.013], [2.007, 8.514, 4.013], [6.02, 2.838, 4.013], [6.02, 8.514, 4.013], [2.007, 1.419, 6.02], [2.007, 7.095, 6.02], [6.02, 1.419, 6.02], [6.02, 7.095, 6.02], [4.013, 5.676, 6.02], [4.013, 0.0, 6.02], [0.0, 5.676, 6.02], [0.0, 0.0, 6.02], [2.002, 8.657, 7.894], [6.04, 8.569, 7.986], [8.016, 4.176, 8.003], [4.04, 9.962, 8.018], [8.011, 9.994, 8.033], [4.017, 4.202, 8.064], [2.008, 2.757, 8.084], [6.01, 2.733, 8.159], [1.989, 7.243, 9.797], [0.064, 5.761, 9.848], [3.98, 5.85, 9.905], [6.05, 7.147, 9.956], [2.011, 1.274, 10.087], [4.016, 11.192, 10.134], [7.996, 11.214, 10.167], [6.002, 1.321, 10.296], [6.169, 4.273, 11.837], [0.802, 4.716, 11.934], [2.191, 2.659, 12.096], [1.88, 7.962, 12.168], [3.861, 9.906, 12.278], [7.99, 9.915, 12.32], [3.819, 5.526, 12.343], [5.962, 7.678, 12.361], [5.932, 1.934, 12.799], [5.921, 9.65, 13.967], [4.075, 3.511, 13.952], [1.883, 5.768, 13.968], [8.018, 7.674, 14.024], [1.898, 10.035, 14.054], [3.799, 7.785, 14.018], [7.736, 3.691, 14.032], [5.846, 5.764, 14.023], [4.17, 0.405, 14.165], [7.646, 0.444, 14.18], [1.864, 1.78, 14.315], [7.878, 9.617, 16.035], [1.924, 3.936, 15.965], [7.89, 5.738, 16.002], [3.929, 9.624, 16.054], [3.882, 5.798, 16.0], [5.917, 7.688, 16.056], [1.865, 7.746, 16.055], [5.85, 3.808, 16.084], [5.902, 0.189, 16.283], [1.886, 0.037, 16.327], [3.846, 1.988, 16.272], [7.942, 2.03, 16.277], [3.854, 7.656, 18.107], [7.933, 7.658, 18.115], [3.953, 0.112, 18.307], [7.838, 0.123, 18.294], [3.892, 3.943, 18.149], [7.89, 3.935, 18.149], [5.899, 5.779, 18.149], [1.869, 5.739, 18.143], [5.897, 9.505, 18.163], [1.884, 9.556, 18.196], [5.896, 2.092, 18.313], [1.878, 2.076, 18.275], [1.837, 7.643, 20.209], [5.924, 7.664, 20.232], [1.9, 0.161, 20.23], [5.874, 0.118, 20.262], [1.924, 3.882, 20.349], [5.839, 3.908, 20.353], [3.884, 5.76, 20.25], [7.893, 5.684, 20.267], [3.88, 9.525, 20.229], [7.909, 9.575, 20.226], [3.891, 2.066, 20.349], [7.894, 2.105, 20.352], [7.964, 7.67, 22.211], [3.795, 7.632, 22.23], [7.878, 0.155, 22.266], [3.892, 0.152, 22.331], [7.904, 3.863, 22.53], [3.871, 3.887, 22.542], [1.86, 5.708, 22.376], [5.894, 5.737, 22.343], [1.885, 9.647, 22.251], [5.893, 9.561, 22.253], [1.872, 1.966, 22.484], [5.891, 2.037, 22.451]]}, "structure_relaxed_in_r2scan": {"lattice_angstrom": [[8.027, 0.0, 0.0], [0.0, 11.351, 0.0], [-0.142, -3.651, 40.282]], "species": ["Ir", "Ir", "Nb", "Nb", "Ir", "Ir", "Nb", "Nb", "Nb", "Ir", "Nb", "Ir", "Ir", "Nb", "Nb", "Nb", "Ir", "Ir", "Ir", "Ir", "Ir", "Nb", "Ir", "Ge", "Ge", "Ge", "Ge", "Ge", "Ge", "Ge", "Ge", "Ge", "Ge", "Ge", "Ge", "Ge", "Ge", "Ge", "Ge", "Ge", "Ge", "Ge", "Ge", "Ge", "Ge", "Ge", "Ge", "Ge", "Ge", "Ge", "Ge", "Ge", "Ge", "Ge", "Ge", "Ge", "Ge", "Ge", "Ge", "Ge", "Ge", "Ge", "Ge", "Ge", "Ge", "Ge", "Ge", "Ge", "Ge", "Ge", "Ge", "Ge", "Ge", "Ge", "Ge", "Ge", "Ge", "Ge", "Ge", "Ge", "Ge", "Ge", "Ge", "Ge", "Ge", "Ge", "Ge", "Ge", "Ge", "Ge", "Ge", "Ge", "Ge", "Ge", "Ge", "Ge", "Ge", "Ge", "Ge", "Ge", "Ge", "Ge", "Ge", "Ge", "Ge", "Ge", "Ge", "Ge", "Ge", "Ge", "Ge", "Ge", "Ge", "Ge", "Ge", "Ge", "Ge", "Ge", "Ge", "Ge", "Ge", "Ge", "Ge", "Ge", "Ge", "Ge", "Ge", "Ge", "Ir", "Nb", "Ir", "Nb", "Ir", "Nb", "Nb", "Ir", "Nb", "Nb", "Ir", "Ir", "Nb", "Ir", "Ir", "Ir", "Nb", "Nb", "Nb", "Nb", "Nb", "Ir", "Ir", "Nb", "Nb", "Nb", "Nb", "Nb", "Nb", "Ir", "Ir", "Ir", "Ir", "Ir", "Ir", "Nb", "Nb", "Nb", "Nb", "Nb", "Nb", "Ir", "Ir", "Ir", "Ir", "Ir", "Ir", "Nb", "Nb", "Nb", "Nb", "Nb", "Nb", "Ir", "Ir", "Ir", "Ir", "Ir", "Ir"], "cartesian_positions_angstrom": [[-0.001, 2.025, -16.157], [4.092, 1.836, -16.132], [6.12, 11.254, -16.102], [1.973, 0.08, -16.039], [0.028, 5.55, -15.835], [0.042, 9.458, -15.881], [5.924, 3.785, -15.865], [2.117, 3.628, -15.764], [2.128, 7.552, -15.729], [4.004, 9.584, -15.818], [5.935, 7.614, -15.733], [4.025, 5.607, -15.756], [6.074, 1.621, -14.241], [7.964, 3.493, -13.841], [8.021, 7.581, -13.956], [3.693, 0.599, -13.894], [6.02, 9.808, -13.878], [2.049, 5.568, -13.856], [2.026, 9.569, -13.835], [6.035, 5.645, -13.824], [4.046, 3.454, -13.809], [0.407, 0.454, -13.992], [4.04, 7.587, -13.707], [2.017, 2.27, -12.681], [4.035, 5.327, -12.294], [4.039, 9.839, -12.322], [7.989, 9.832, -12.258], [1.963, 7.647, -12.21], [6.093, 2.758, -12.115], [6.089, 7.768, -12.198], [8.048, 5.342, -12.172], [2.046, 1.386, -10.301], [0.019, 11.273, -10.186], [3.979, 11.174, -10.167], [5.966, 1.312, -10.109], [4.021, 5.725, -9.875], [2.041, 7.139, -9.821], [5.993, 7.154, -9.828], [8.026, 5.809, -9.808], [2.011, 2.722, -8.136], [6.019, 2.745, -8.075], [8.031, 10.008, -8.052], [4.012, 9.992, -8.019], [4.007, 4.156, -8.009], [0.009, 4.163, -8.015], [2.011, 8.623, -7.938], [6.018, 8.628, -7.938], [6.02, 7.095, -6.02], [6.02, 1.419, -6.02], [2.007, 7.095, -6.02], [2.007, 1.419, -6.02], [0.0, 0.0, -6.02], [0.0, 5.676, -6.02], [4.013, 0.0, -6.02], [4.013, 5.676, -6.02], [0.0, 9.932, -4.013], [0.0, 4.257, -4.013], [4.013, 9.932, -4.013], [4.013, 4.257, -4.013], [2.007, 2.838, -4.013], [2.007, 8.514, -4.013], [6.02, 2.838, -4.013], [6.02, 8.514, -4.013], [2.007, 1.419, -2.007], [2.007, 7.095, -2.007], [6.02, 1.419, -2.007], [6.02, 7.095, -2.007], [4.013, 5.676, -2.007], [4.013, 0.0, -2.007], [0.0, 5.676, -2.007], [0.0, 0.0, -2.007], [4.013, 4.257, 0.0], [4.013, 9.932, 0.0], [0.0, 4.257, 0.0], [0.0, 9.932, 0.0], [6.02, 8.514, 0.0], [6.02, 2.838, 0.0], [2.007, 8.514, 0.0], [2.007, 2.838, 0.0], [6.02, 7.095, 2.007], [6.02, 1.419, 2.007], [2.007, 7.095, 2.007], [2.007, 1.419, 2.007], [0.0, 0.0, 2.007], [0.0, 5.676, 2.007], [4.013, 0.0, 2.007], [4.013, 5.676, 2.007], [0.0, 9.932, 4.013], [0.0, 4.257, 4.013], [4.013, 9.932, 4.013], [4.013, 4.257, 4.013], [2.007, 2.838, 4.013], [2.007, 8.514, 4.013], [6.02, 2.838, 4.013], [6.02, 8.514, 4.013], [2.007, 1.419, 6.02], [2.007, 7.095, 6.02], [6.02, 1.419, 6.02], [6.02, 7.095, 6.02], [4.013, 5.676, 6.02], [4.013, 0.0, 6.02], [0.0, 5.676, 6.02], [0.0, 0.0, 6.02], [2.0, 8.654, 7.886], [6.045, 8.569, 7.968], [8.02, 4.176, 8.003], [4.042, 9.941, 7.993], [8.013, 9.986, 8.015], [4.003, 4.208, 8.068], [2.006, 2.75, 8.085], [6.004, 2.75, 8.147], [1.993, 7.273, 9.814], [0.073, 5.781, 9.834], [3.977, 5.865, 9.902], [6.05, 7.152, 9.933], [2.023, 1.243, 10.078], [4.018, 11.16, 10.102], [8.001, 11.201, 10.146], [5.997, 1.287, 10.224], [6.195, 4.322, 11.848], [0.825, 4.703, 11.897], [2.23, 2.699, 12.023], [1.879, 7.987, 12.19], [3.867, 9.904, 12.276], [7.98, 9.939, 12.324], [3.792, 5.484, 12.314], [5.942, 7.767, 12.31], [5.932, 1.905, 12.662], [5.917, 9.727, 13.964], [4.125, 3.484, 13.924], [1.898, 5.769, 13.924], [7.977, 7.681, 14.023], [1.895, 10.033, 14.024], [3.826, 7.788, 14.06], [7.71, 3.668, 13.982], [5.839, 5.815, 13.974], [4.111, 0.442, 14.168], [7.67, 0.503, 14.167], [1.856, 1.855, 14.261], [7.883, 9.666, 16.004], [1.977, 3.948, 15.882], [7.878, 5.694, 15.942], [3.919, 9.663, 16.025], [3.895, 5.802, 15.957], [5.946, 7.741, 15.996], [1.84, 7.746, 16.001], [5.822, 3.799, 16.012], [5.904, 0.222, 16.27], [1.86, 0.099, 16.312], [3.827, 2.008, 16.28], [7.958, 2.084, 16.269], [3.795, 7.67, 18.012], [8.0, 7.66, 18.025], [3.942, 0.124, 18.291], [7.861, 0.15, 18.241], [3.968, 3.99, 18.143], [7.826, 3.994, 18.093], [5.9, 5.851, 18.087], [1.874, 5.655, 18.098], [5.898, 9.512, 18.109], [1.886, 9.574, 18.143], [5.902, 2.122, 18.281], [1.874, 2.19, 18.262], [1.774, 7.628, 20.176], [5.997, 7.689, 20.178], [1.903, 0.177, 20.145], [5.902, 0.117, 20.163], [2.002, 3.914, 20.333], [5.778, 3.918, 20.347], [3.909, 5.88, 20.181], [7.895, 5.633, 20.231], [3.886, 9.481, 20.155], [7.914, 9.578, 20.156], [3.893, 2.063, 20.333], [7.907, 2.197, 20.309], [7.991, 7.676, 22.204], [3.752, 7.65, 22.245], [7.873, 0.182, 22.123], [3.912, 0.142, 22.229], [7.871, 3.883, 22.459], [3.912, 3.913, 22.513], [1.873, 5.705, 22.328], [5.895, 5.799, 22.286], [1.897, 9.667, 22.182], [5.892, 9.549, 22.167], [1.874, 1.974, 22.445], [5.908, 2.021, 22.404]]}}], "notes_on_the_results": {"notes": ["the search could add or remove atoms at the chemical potentials given, as if from a reservoir, and the interface energy includes what that gained; had the two crystals been their only source, with pure elements left over, the same cells would give 1.26 J/m², or less if those elements reacted in turn"]}, "run_times": ["structure search with the learned potential PET-MAD, 6 runs (81 to 187 atoms): 448 to 960 s each on 16 vCPUs (AMD EPYC, Intel Xeon).", "r²SCAN relaxation in our DFT code, 3 runs (81 to 134 atoms): 141 to 267 s each on 16 vCPUs (AMD EPYC).", "r²SCAN single point in our DFT code (134 atoms): 933 s on 16 vCPUs (AMD EPYC).", "r²SCAN single point in our DFT code, 2 runs (81 to 132 atoms): 155 to 294 s each on 16 vCPUs (AMD EPYC, Intel Xeon).", "r²SCAN relaxation in our DFT code (187 atoms): 436 s on 60 vCPUs (AMD EPYC).", "r²SCAN single point in our DFT code (187 atoms): 123 s on 60 vCPUs (AMD EPYC)."]}